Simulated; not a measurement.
{"material": "amorphous SiO₂/largely crystalline HfO₂ with an oxide layer of 75% Sr and 25% Mo", "family": "dipole layers between amorphous silica and largely crystalline hafnia", "design": {"dopant": "Sr", "codopant": "Mo", "share": 25}, "added_cations_1e14_per_cm2": {"Mo": 1.81, "Sr": 5.44}, "method": "Learned potentials made this structure. NEP89 quenched the two films, and PET-MAD relaxed them, and then, with every mass set to 25 u, melted the middle of the stack at 5000 K, held it at 3200 K for 4.5 ps, cooled it to 1400 K in 9 ps and then to 100 K, and relaxed it. r²SCAN at 500 eV (PAW, Γ point, dipole correction) then relaxed it for up to 12 steps, towards 0.12 eV/Å. Atoms tagged 0 stayed where the potentials put them, and those tagged 2 moved as one body. The undoped stacks' and crystalline oxides' values were calculated beforehand in the DFT code, with the same PAW files. A threshold shift is the vacuum step of a blank, which is the same stack with a layer of HfO₂, less this stack's.", "check_against_measurements": "This method missed its check: for six elements, differences between mean shifts were 0.32 V off, where 0.25 was allowed and predicting no change gives 0.44. That supports a large change's direction, and not its size. The other quantities are unchecked. No measured shift was compared for Mo. Measured with Sr alone, in other stacks: the most negative of five caps of unknown dose (Kirsch et al., Applied Physics Letters, 2008), whose shifts were 0.25 to 0.6 V in size (Sivasubramani et al., VLSI Symposium 2007).", "limits": "There is no silicon channel, gate metal or fixed charge, and the layer was put at the interface by hand. The potentials have no explicit long-range electrostatics. PET-MAD's energies favour large dipoles more than r²SCAN's do, so it probably exaggerates differences between layers. The slab's free faces can set its gap. The melt's height is fixed by an assumed volume for each oxide, which the added thickness mostly repeats.", "note": "This is one small glass. Its step scatters from glass to glass by 0.6 to 1.2 V, depending on the layer, so only the mean of many is a prediction. A state's shares are as the DFT code divides it among the atoms, and another division would give other shares.", "zero_of_the_shifts": "The blank only adds HfO₂ to HfO₂, which should shift nothing, yet its vacuum step lies 0.26 ± 0.05 V from that of the stack with no layer, for an unknown cause. So the zero of these shifts is unsure by about that much, and those from the blank were mostly more negative than the measured ones.", "threshold_shift_of_all_cells_V": {"mean": -0.851, "standard_error": 0.081, "cells": 127, "mean_from_the_stack_with_no_layer": -0.588}, "r2SCAN": {"vacuum_step_hafnia_less_silica_eV": 0.77, "slab_gap_eV": 2.201, "highest_filled_state_shares": {"O": 0.95, "Si": 0.0, "Hf": 0.04, "Mo": 0.0, "Sr": 0.01}, "lowest_empty_state_shares": {"O": 0.4, "Si": 0.01, "Hf": 0.03, "Mo": 0.56, "Sr": 0.01}, "threshold_shift_V": -1.86, "largest_force_left_eV_per_angstrom": 0.736, "dopants": {"Mo": {"effective_coordination_number": 4.46, "oxygen_bond_angstrom": 1.829, "share_of_its_oxygens_on_Si": 0.1, "share_of_its_oxygens_on_Hf": 0.5}, "Sr": {"effective_coordination_number": 5.48, "oxygen_bond_angstrom": 2.5, "share_of_its_oxygens_on_Si": 0.46, "share_of_its_oxygens_on_Hf": 0.46}}, "Si_O_Si_bridges": 42, "oxygens_on_one_Si": 11, "O_O_bonds": 0}, "structure_from_the_learned_potentials": {"cell_angstrom": [10.5, 10.5, 30.0], "elements": "O O O Si O O Si Si O O O O O O Si O O Si Si O O O Si O O Si Si Si Si O O O Si Si O O O O O O O O O Si O Si O O O O O O Si Si Si O Si O Si O Si O O Si O Si Si O O O O O O O Hf Hf O O O Hf O O O Hf O Hf Hf O O O O Hf O Hf O O Hf O Hf O Hf O O Hf O Hf O O O O O O Hf O O O O Hf Hf Hf O O O O O Hf O Hf O O O Hf Hf Hf O O Hf O Hf O O O O O O O Mo O Sr O O O Sr O Sr Sr O O O Mo O O Sr Sr", "tags": "01010100010011000111100111110000001010000111001100110011100000001111001121211112211112222111111121111222212212222111221122211112121121122122112111111111111111111111", "positions_angstrom": [[1.491, 1.993, 9.009], [4.329, 7.989, 12.652], [9.067, 2.102, 5.503], [5.053, 9.168, 11.798], [9.126, 8.83, 7.661], [1.649, 8.14, 12.818], [10.117, 4.784, 8.385], [3.852, 3.66, 6.672], [1.049, 8.034, 7.727], [5.113, 8.705, 10.239], [8.272, 7.332, 5.66], [5.706, 0.946, 8.23], [7.378, 2.251, 9.838], [0.251, 10.159, 9.221], [5.2, 6.271, 7.287], [8.322, 10.027, 5.465], [3.523, 3.583, 8.232], [0.656, 0.975, 10.043], [8.393, 4.58, 15.425], [8.486, 5.363, 13.907], [9.303, 9.46, 12.003], [2.605, 4.09, 5.76], [10.39, 8.672, 8.663], [1.615, 0.543, 11.275], [8.308, 6.252, 11.331], [8.386, 2.26, 11.132], [7.863, 10.058, 11.644], [7.818, 5.126, 12.419], [1.323, 4.971, 6.134], [8.034, 4.657, 5.857], [4.728, 7.453, 6.281], [4.507, 6.543, 8.734], [7.152, 0.854, 8.981], [3.943, 8.838, 6.577], [2.845, 7.496, 10.529], [4.949, 4.838, 6.582], [10.112, 4.925, 9.948], [9.481, 3.463, 7.681], [6.614, 1.457, 5.784], [8.233, 0.871, 7.762], [0.058, 4.29, 5.395], [7.503, 10.149, 10.015], [3.131, 2.389, 12.493], [3.953, 7.924, 9.422], [1.112, 4.947, 7.762], [1.286, 8.006, 6.115], [9.921, 1.878, 10.635], [2.232, 4.151, 10.471], [4.82, 10.1, 6.15], [6.773, 6.34, 7.548], [8.405, 3.67, 11.893], [10.154, 7.626, 9.905], [9.26, 3.594, 6.064], [5.319, 1.043, 6.64], [2.229, 3.406, 9.136], [6.882, 4.888, 15.973], [2.867, 0.827, 12.421], [9.29, 6.03, 7.745], [9.034, 8.709, 6.036], [0.013, 8.662, 5.387], [8.076, 6.075, 6.664], [2.578, 8.879, 5.726], [1.52, 6.485, 5.637], [8.101, 0.973, 6.139], [6.594, 9.273, 12.348], [2.866, 7.267, 12.2], [9.883, 6.324, 10.876], [2.919, 5.767, 12.724], [3.565, 8.89, 8.156], [4.25, 2.17, 6.244], [0.637, 2.939, 15.341], [7.8, 1.122, 12.119], [6.919, 5.547, 23.907], [2.677, 5.778, 18.534], [4.207, 5.784, 24.007], [4.769, 9.542, 20.094], [1.782, 7.591, 16.932], [3.891, 0.775, 19.358], [0.84, 10.491, 20.598], [4.323, 1.881, 24.046], [8.231, 0.432, 24.049], [1.644, 1.967, 18.279], [8.278, 7.796, 19.629], [9.556, 9.256, 20.264], [4.813, 4.135, 19.814], [6.988, 7.474, 23.22], [1.425, 3.74, 22.438], [5.285, 7.497, 24.44], [0.004, 3.664, 24.026], [6.409, 0.427, 20.505], [2.451, 6.502, 20.999], [0.43, 9.655, 13.266], [6.79, 2.582, 18.228], [0.381, 1.846, 19.814], [8.355, 1.505, 21.752], [10.164, 8.702, 14.825], [9.581, 9.255, 23.842], [10.42, 5.881, 19.003], [4.168, 6.031, 20.09], [6.259, 5.267, 12.633], [7.738, 1.993, 19.825], [8.047, 8.232, 24.613], [8.334, 6.357, 22.076], [9.197, 5.284, 23.6], [5.714, 2.131, 22.613], [3.48, 2.658, 19.127], [2.737, 2.291, 22.965], [4.917, 5.571, 22.192], [3.091, 8.49, 19.198], [2.353, 5.197, 23.444], [3.002, 0.173, 24.206], [8.506, 9.188, 22.132], [6.409, 4.053, 22.458], [5.496, 7.459, 20.168], [3.436, 9.794, 21.855], [8.584, 0.52, 16.097], [10.28, 6.944, 24.086], [4.196, 9.111, 23.676], [6.718, 7.594, 18.37], [9.419, 9.296, 16.629], [4.654, 3.832, 24.521], [5.515, 0.192, 24.166], [8.042, 3.471, 23.505], [1.977, 3.3, 20.447], [0.238, 7.743, 20.84], [8.821, 5.567, 20.114], [7.474, 3.938, 20.838], [9.408, 1.976, 23.383], [9.508, 3.263, 19.469], [0.229, 0.526, 23.994], [0.003, 8.884, 18.349], [5.945, 4.244, 17.751], [6.851, 0.291, 22.541], [1.362, 7.332, 19.235], [5.691, 9.253, 18.335], [2.9, 7.524, 23.902], [1.71, 0.395, 22.473], [4.229, 0.055, 11.908], [1.316, 7.002, 22.695], [5.821, 8.945, 22.273], [0.362, 2.042, 21.928], [10.489, 5.182, 21.948], [0.858, 8.971, 22.809], [9.645, 5.245, 16.139], [4.154, 3.368, 17.41], [2.18, 0.136, 13.687], [3.294, 6.594, 16.792], [7.323, 5.533, 18.747], [2.51, 10.196, 17.518], [0.515, 0.372, 16.135], [7.818, 8.101, 16.667], [4.272, 7.666, 15.781], [6.287, 7.019, 14.59], [0.226, 6.002, 12.167], [1.067, 3.738, 12.628], [0.558, 6.474, 14.578], [4.997, 6.249, 17.808], [9.167, 0.616, 19.29], [2.695, 5.352, 15.73], [9.948, 1.609, 15.28], [10.11, 1.115, 13.574], [8.557, 2.966, 15.232], [0.821, 4.246, 17.52], [4.424, 4.223, 11.675]]}, "structure_after_r2SCAN": {"cell_angstrom": [10.5, 10.5, 30.0], "elements": "O O O Si O O Si Si O O O O O O Si O O Si Si O O O Si O O Si Si Si Si O O O Si Si O O O O O O O O O Si O Si O O O O O O Si Si Si O Si O Si O Si O O Si O Si Si O O O O O O O Hf Hf O O O Hf O O O Hf O Hf Hf O O O O Hf O Hf O O Hf O Hf O Hf O O Hf O Hf O O O O O O Hf O O O O Hf Hf Hf O O O O O Hf O Hf O O O Hf Hf Hf O O Hf O Hf O O O O O O O Mo O Sr O O O Sr O Sr Sr O O O Mo O O Sr Sr", "tags": "01010100010011000111100111110000001010000111001100110011100000001111001121211112211112222111111121111222212212222111221122211112121121122122112111111111111111111111", "positions_angstrom": [[1.491, 1.993, 9.009], [3.976, 8.373, 12.585], [9.067, 2.102, 5.503], [4.874, 9.398, 11.759], [9.126, 8.83, 7.661], [1.273, 8.414, 12.462], [10.117, 4.784, 8.385], [3.852, 3.66, 6.672], [1.049, 8.034, 7.727], [5.025, 8.797, 10.247], [8.272, 7.332, 5.66], [5.706, 0.946, 8.23], [7.367, 2.282, 9.764], [0.251, 10.161, 9.219], [5.2, 6.271, 7.287], [8.322, 10.027, 5.465], [3.523, 3.583, 8.232], [0.615, 0.994, 10.028], [8.386, 4.968, 15.232], [8.319, 5.654, 13.677], [9.094, 9.53, 12.185], [2.605, 4.09, 5.76], [10.39, 8.672, 8.663], [1.526, 0.648, 11.311], [8.224, 6.3, 11.095], [8.325, 2.335, 11.076], [7.727, 10.163, 11.69], [7.711, 5.212, 12.213], [1.323, 4.971, 6.134], [8.034, 4.657, 5.857], [4.728, 7.453, 6.281], [4.507, 6.543, 8.734], [7.152, 0.854, 8.981], [3.943, 8.838, 6.577], [2.744, 7.542, 10.431], [4.949, 4.838, 6.582], [10.156, 4.922, 9.942], [9.481, 3.463, 7.681], [6.614, 1.457, 5.784], [8.233, 0.871, 7.762], [0.058, 4.29, 5.395], [7.467, 10.176, 10.04], [2.766, 2.455, 12.782], [3.936, 7.925, 9.419], [1.112, 4.947, 7.762], [1.286, 8.006, 6.115], [9.853, 1.889, 10.569], [2.395, 4.047, 10.622], [4.82, 10.1, 6.15], [6.773, 6.34, 7.548], [8.463, 3.754, 11.8], [10.147, 7.655, 9.891], [9.26, 3.594, 6.064], [5.319, 1.043, 6.64], [2.371, 3.317, 9.283], [7.005, 5.525, 15.895], [2.76, 0.919, 12.474], [9.29, 6.03, 7.745], [9.034, 8.709, 6.036], [0.013, 8.662, 5.387], [8.076, 6.075, 6.664], [2.578, 8.879, 5.726], [1.52, 6.485, 5.637], [8.101, 0.973, 6.139], [6.401, 9.457, 12.367], [2.617, 7.571, 12.1], [9.825, 6.351, 10.818], [2.603, 6.197, 12.878], [3.565, 8.89, 8.156], [4.25, 2.17, 6.244], [0.622, 3.409, 15.276], [7.702, 1.246, 12.088], [7.211, 6.528, 23.838], [2.898, 6.608, 18.505], [4.499, 6.765, 23.938], [4.995, 10.524, 20.048], [2.586, 8.607, 16.748], [4.147, 1.799, 19.272], [1.213, 11.499, 20.494], [4.616, 2.862, 23.977], [8.523, 1.413, 23.98], [1.868, 2.95, 18.172], [8.521, 9.265, 19.29], [9.91, 10.253, 20.263], [5.071, 5.074, 19.764], [7.28, 8.455, 23.151], [1.717, 4.721, 22.368], [5.577, 8.478, 24.371], [0.297, 4.645, 23.957], [6.675, 1.413, 20.414], [2.706, 7.36, 20.953], [0.315, 9.925, 13.342], [7.183, 3.577, 18.133], [0.678, 2.822, 19.78], [8.674, 2.449, 21.667], [10.235, 8.998, 14.955], [9.873, 10.235, 23.773], [10.586, 6.883, 18.807], [4.456, 6.984, 20.045], [6.157, 5.171, 12.275], [7.981, 2.862, 19.764], [8.339, 9.213, 24.544], [8.626, 7.338, 22.007], [9.489, 6.265, 23.531], [6.006, 3.112, 22.544], [3.708, 3.667, 18.997], [3.03, 3.271, 22.896], [5.209, 6.552, 22.123], [3.299, 9.436, 19.32], [2.645, 6.177, 23.375], [3.294, 1.154, 24.137], [8.798, 10.168, 22.062], [6.701, 5.033, 22.389], [5.771, 8.45, 20.17], [3.731, 10.807, 21.791], [8.755, 1.072, 16.26], [10.572, 7.925, 24.017], [4.488, 10.092, 23.607], [6.897, 8.589, 18.374], [9.662, 9.853, 16.757], [4.946, 4.812, 24.452], [5.807, 1.172, 24.097], [8.334, 4.452, 23.436], [2.264, 4.238, 20.374], [0.496, 8.642, 20.794], [9.188, 6.237, 20.09], [7.703, 4.796, 20.75], [9.7, 2.957, 23.314], [9.815, 4.342, 19.498], [0.521, 1.507, 23.925], [0.497, 9.742, 18.298], [6.25, 5.226, 17.798], [7.143, 1.272, 22.472], [1.662, 8.196, 19.223], [5.763, 10.186, 18.214], [3.192, 8.505, 23.833], [2.002, 1.375, 22.404], [4.16, 0.363, 11.783], [1.609, 7.982, 22.626], [6.114, 9.926, 22.204], [0.656, 3.02, 21.868], [10.731, 6.087, 21.83], [1.151, 9.951, 22.74], [9.657, 5.694, 15.851], [4.464, 4.425, 17.304], [2.212, 0.061, 13.697], [3.57, 7.154, 16.668], [7.636, 6.569, 18.79], [2.694, 11.071, 17.583], [0.662, 0.839, 15.988], [7.96, 8.815, 16.594], [4.744, 7.482, 15.377], [7.049, 7.816, 14.678], [0.086, 6.005, 12.138], [0.604, 3.645, 12.398], [0.685, 6.729, 14.35], [5.23, 7.17, 17.893], [9.519, 1.629, 19.221], [2.491, 5.997, 15.864], [9.999, 2.051, 15.239], [10.136, 1.451, 13.513], [8.538, 3.369, 15.041], [0.826, 5.081, 17.444], [4.06, 4.412, 12.746]]}, "run_times": ["melt and quench of 2 cells with the learned potential PET-MAD, 64 runs (164 atoms): 2,013 to 4,847 s each on 4 vCPUs (AMD EPYC, Intel Xeon).", "r²SCAN relaxation, 128 runs (164 atoms): 104 to 1,006 s each on 16 vCPUs (AMD EPYC, Intel Xeon).", "HSE06 single point, 4 runs (164 atoms): 482 to 941 s each on 16 vCPUs (AMD EPYC, Intel Xeon)."]}